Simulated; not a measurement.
{"formula": "Rb3Y3TiSe8", "space_group": "R-3m", "property": "relaxed structure and formation energy", "method": {"name": "r²SCAN+rVV10", "program": "dft"}, "notes": ["A learned potential took the relaxation's first steps, and DFT finished it. No distortion of lower symmetry was looked for, except any that an order of spins or orbitals brings, so the crystal may be unstable against one.", "The hull is built from a list of measured and predicted phases of these elements, in the same method. Most of those were relaxed by a learned potential and then loosely by DFT, which in a few left the potential's cell as it was.", "In our tests the cohesive energies of 22 transition metals missed by 0.4 eV per atom on average, and a compound carries its elements' errors in proportion.", "A label such as Se1 counts that element's sites, in the structure's order.", "The formation energy is relative to bcc Rb, hcp Y (ferromagnetic in r²SCAN+rVV10, unlike the real metal; the moments lower that metal by about 40 meV per Y atom), ω-Ti (lower in r²SCAN+rVV10 than its usual form) and trigonal Se.", "Our list of phases has no other structure of this formula, so none was compared.", "The gap in r²SCAN+rVV10 is typically 20 to 30% too narrow, by our tests."], "structure": {"cell": {"a": 8.122, "c": 24.168}, "sites": [["Rb", "9d", 0.5, 0, 0.5], ["Y", "9e", 0.5, 0, 0], ["Ti", "3a", 0, 0, 0], ["Se", "6c", 0, 0, 0.2671], ["Se", "18h", 0.1539, 0.8461, 0.0619]], "relaxed_in": "r²SCAN+rVV10", "before_relaxation": {"source": "a calculated one from the Alexandria database", "space_group": "R-3m", "cell": {"a": 8.2, "c": 24.511}, "sites": [["Rb", "9d", 0.5, 0, 0.5], ["Y", "9e", 0.5, 0, 0], ["Ti", "3a", 0, 0, 0], ["Se", "6c", 0, 0, 0.2676], ["Se", "18h", 0.1537, 0.8463, 0.0613]]}}, "values": {"formation_energy_eV_per_atom": -1.85, "energy_above_hull_meV_per_atom": 45, "cohesive_energy_eV_per_atom": 4.65, "band_gap_eV": 1.12, "gap_is_direct": true, "least_direct_gap_eV": 1.12, "density_g_per_cm3": 4.34, "volume_Å3_per_atom": 30.68, "magnetic_order": "none", "dimensions_of_bonding": 3, "is_polar": false, "nearest_neighbours_Å": {"Ti–Se": 2.63, "Y–Se": 2.84, "Rb–Se": 3.38}, "neighbours": {"Rb": "6 Se (2 at 3.38 and 4 at 3.39 Å)", "Y": "6 Se (2 at 2.84 and 4 at 2.86 Å) [YSe₆ octahedron, angles 80 to 100°]", "Ti": "6 Se at 2.63 Å [TiSe₆ octahedron]", "Se1": "3 Y at 2.84 Å and 3 Rb at 3.38 Å", "Se2": "1 Ti at 2.63 Å, 2 Y at 2.86 Å and 2 Rb at 3.39 Å"}, "lowest_mixture_of_other_formulas": [{"formula": "RbYSe2", "space_group": "R-3m", "share_of_atoms": 0.8, "formation_energy_eV_per_atom": -2.043, "structure_is_by_analogy": true}, {"formula": "TiSe2", "space_group": "P-3m1", "share_of_atoms": 0.2, "formation_energy_eV_per_atom": -1.304, "structure_is_from": "the Materials Project"}], "energy_above_that_mixture_meV_per_atom": 45}, "notes_on_the_results": {"notes": ["Through its 6 Se, Y shares edges with 4 Y and 2 Ti. Through its 6 Se, Ti shares edges with 6 Y. That count leaves out Rb.", "No moments survive from a start with parallel spins.", "The band gap is direct, at Γ."], "on_the_method": {"known_error": "On compounds with a large volume per atom in our tests, it missed measured formation enthalpies by 0.06 eV per atom and volumes by 1.7% on average. Its competing phases and elements may have used any of our builds. Put on one zero, their energies agreed within 0.13 meV per atom in nine of ten, but about one magnetic run in fifty ended in another state."}}, "run_times": {"relaxation_and_ground_state": ["The learned potential PET-MAD, first guess at the structure, which DFT may not use (15 atoms): 10 s on 4 vCPUs (Intel Xeon).", "r²SCAN+rVV10 single point, 2 runs (15 atoms): 33 s (25 k-points, spin-polarised) and 42 s (108 k-points) on 4 vCPUs (Intel Xeon).", "r²SCAN+rVV10 relaxation (15 atoms, 25 k-points, 5 steps): 13 s on 16 vCPUs (Intel Xeon).", "r²SCAN+rVV10 single point with band energies (15 atoms, 25 k-points, bands at 35 k-points): 10 s on 16 vCPUs (Intel Xeon).", "r²SCAN+rVV10 single point with band energies (15 atoms, 25 k-points, bands at 3 k-points): 19 s on 4 vCPUs (Intel Xeon).", "Together these used 13 vCPU-minutes."]}}